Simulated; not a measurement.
{"film": "amorphous InGaZnO₄ of low density (5.24 g/cm³)", "defect": "an oxygen vacancy", "method": "Plane-wave PAW DFT in VASP 6.6.1, with the potentials In_d, Ga_d_GW, Zn, O and H, at 450 eV, in a periodic amorphous cell of about 72 metal atoms, made self-consistent at the one k-point (¼, ¼, ¼). Each run begins with a rough one in PBEsol, which in a charged cell gives a BRMIX warning, as it starts from neutral atoms. Every run is a single point at a structure that r²SCAN relaxed in our DFT code, in a cell that a learned potential had quenched. A defect's structure is a minimum from a search about one site. It needn't be the lowest there, nor its charge the stable one. The cell has one defect for about 100 O, and a uniform background cancels any charge. Its O are matched to the perfect film's by the least movement, which also names any vacant site, and a distance from the defect is from the nearest of that site and its H. r²SCAN and LAK are meta-GGAs, and HSE06 is a screened hybrid. A shift is a core electron's binding energy, as XPS sees it, less its element's mean in the perfect cell. An initial-state shift has no hole, and is that of the depth of r²SCAN's 1s level, for the metals too. A shift with the hole comes from the cost in total energy of taking an electron from one atom's O 1s, In 3d, Ga 2p or Zn 2p shell and out of the cell, while the valence electrons relax, without spin, and the atoms and the other core electrons are held. That cost less the 1s level's depth is set against its mean over eight O, or two atoms of that metal, drawn at random from the perfect cell, and the difference is added to the initial-state shift. A defect's cell is aligned with the perfect one on the levels of the half of the atoms that lie furthest from the defect. The atoms described are any hydroxyl's O, the nearest metal to any H on metal and, where electrons are trapped, the nearby metal or pair of metals whose spheres gain most s electrons in r²SCAN. Beside an H, those must also match the metals that hold the electrons in our DFT code. If that leaves no O or no metal, the most changed one is added, which is that within 4 Å whose 1s level the defect moves most, up or down. In, Ga and Zn count as bonded to O within 2.65, 2.35 and 2.5 Å, and to H within 2.45, 2.2 and 2.25, and H to O within 1.3.", "film's_making": "The film is modelled by 8 cubic, periodic and stoichiometric cells of 168 atoms, with no surface and no hydrogen of their own. A learned potential cooled each from a melt, at 10 K/ps from 1,900 to 700 K, in a swollen box that it then released, which left it less dense, with wider voids. r²SCAN relaxed the cells to zero pressure, though a cube keeps a shear stress of about 1 GPa, and aged them: it put a vacancy (neutral, and +2) or a proton at each O, or a hydride beside each metal atom, relaxed, undid that and relaxed again, and kept any form that was over 0.04 eV lower with no O–O or metal–metal bond. A wider search can still find lower ones. A sputtered or ALD film isn't made so, and its structure may differ.", "known_errors": "An initial-state shift can have the wrong sign beside a defect: in our first 450 or so defects, r²SCAN's hole added 0.4 to 1.0 eV at a hydroxyl, and took 0.3 to 1.0 eV from a metal with trapped electrons, 0.2 ± 0.1 from a hydride's metal and 0.1 ± 0.2 from an O beside a vacancy. Beside a charged defect that was alone, with no free carriers, the shifts would be roughly 0.2 eV higher for each positive charge and lower for each negative one, which can be 100% of them, and that isn't added. The few drawn atoms leave the zero of the shifts with a hole unsure by about 0.04 eV, or 8% of a shift of 0.5 eV. In five defects' cells, a cutoff of 600 eV or four k-points moved r²SCAN's shifts by at most 0.01 eV, or 2% of their mean size. Between gases, such shifts were within about 5% of those of PySCF with all electrons, though each metal had only two or three gases. No larger cell was tried, and no second code has repeated a film.", "lab_check": "Against hydroxyls' measured O 1s shifts in eight crystalline hydroxides and oxyhydroxides, r²SCAN's were 14% (0.16 eV) off on average, mostly too small, which passes our bar of 25%. LAK's and HSE06's were 12% off. In amorphous InGaZnO₄, ZnGa₂O₄ and ZnAl₂O₄, seven separations of O 1s from a metal's line, less the same in that metal's own oxide, were 92% (0.23 eV) off in r²SCAN, which misses that bar, though the sources themselves scatter by 0.1 to 0.3 eV. The shifts of metal–metal bonds in GaSe and InSe had the right sign and were 33% too small, but are too few for a test. No shift at a vacancy or a hydride was checked.", "series": "XPS shifts: oxygen vacancies in amorphous InGaZnO₄ of low density (5.24 g/cm³)", "cell": {"name": "cell 5, site 92", "atoms_with_no_defect": "In24 Ga24 Zn24 O96", "side_Å": 13.19, "film's_density_g/cm³": 5.24}, "charge": "+2", "metals_about_the_vacant_site_in_the_perfect_film": "InGaZn2", "atoms_within_4_Å_of_the_defect_or_described_below,_by_their_numbers_in_this_cell,_xyz_in_Å": "the vacant site: 0.00 0.00 0.00; In 3: 1.17 1.60 1.07; Zn 64: -0.56 1.28 -1.92; Zn 55: -1.24 -1.99 0.73; O 155: 0.15 -0.51 -2.52; O 148: 0.31 -2.67 -0.20; O 161: 0.53 2.59 -0.77; Ga 34: 1.21 -1.91 -1.57; O 159: -1.09 2.14 1.47; O 160: -2.46 -0.61 1.36; O 119: -2.29 1.65 -0.98; O 86: 1.46 0.02 2.62; O 112: 2.65 -0.78 -1.43; Zn 60: -3.05 1.29 0.84; O 115: 3.17 1.54 0.46; Zn 66: 0.10 -1.04 3.50; O 117: -0.61 -2.75 2.54; In 15: -1.37 3.57 -0.04", "atoms": [{"line": "O 1s of atom 159", "is": "the most changed O within 4 Å", "neighbours_(and_how_many_O_each_metal_has)": "Ga at 1.88 Å (4 O), In at 2.10 Å (6 O), Zn at 2.22 Å (5 O), In at 2.36 Å (5 O)", "from_the_defect_Å": 2.82, "in_the_perfect_film": "Ga at 1.82 Å (4 O), Zn at 1.99 Å (5 O), In at 2.05 Å (6 O)", "moved_from_there_Å": 0.5, "initial-state_shift_in_r²SCAN_eV": 0.47, "of_which_the_change_from_the_perfect_film_eV": 0.64, "shift_with_the_hole_eV": {"r²SCAN": 0.29, "LAK": 0.31, "HSE06": 0.36}}, {"line": "In 3d of atom 3", "is": "the most changed metal within 4 Å", "neighbours": "O at 2.09, 2.11, 2.19, 2.23 and 2.36 Å; nearest metal Ga at 2.90 Å", "from_the_defect_Å": 2.26, "in_the_perfect_film": "O at 2.08, 2.10, 2.10, 2.26 and 2.30 Å; nearest metal Ga at 2.92 Å", "moved_from_there_Å": 0.24, "initial-state_shift_in_r²SCAN_eV": 0.97, "of_which_the_change_from_the_perfect_film_eV": 0.67, "shift_with_the_hole_eV": {"r²SCAN": 0.85, "LAK": 0.86, "HSE06": 0.95}}], "other_atoms_within_4_Å": {"columns": "the atom (and its neighbours), its distance from the defect in Å, its initial-state shift in r²SCAN, and the change in that from the perfect film, in eV", "rows": ["Zn 64 (4 O, was 5 O) 2.38 0.95 0.57", "Zn 55 (4 O, was 5 O) 2.45 0.61 0.39", "O 155 (InGa2Zn) 2.57 1.29 0.28", "O 148 (InGaZn2) 2.70 0.59 0.37", "O 161 (In2GaZn) 2.76 1.12 0.51", "Ga 34 (4 O) 2.76 1.02 0.59", "O 160 (InGaZn2) 2.87 0.43 0.38", "O 119 (InGaZn2) 2.99 0.47 0.41", "O 86 (InGaZn) 3.00 0.32 0.46", "O 112 (In2Ga) 3.11 0.64 0.11", "Zn 60 (5 O) 3.41 0.37 0.42", "O 115 (In3) 3.56 0.39 0.16", "Zn 66 (4 O) 3.65 0.64 0.34", "O 117 (In2Zn3, was In2Zn2) 3.80 0.25 0.14", "In 15 (6 O) 3.83 0.52 0.35"]}, "initial-state_shifts_in_r²SCAN_of_the_cell's_95_O": {"mean_change_from_the_perfect_film_of_the_10_within_4_Å_eV": 0.34, "greatest_eV": {"here": 1.29, "at_the_same_sites_in_the_perfect_film": 1.01}, "number_over_+0.8_eV": {"here": 5, "at_the_same_sites_in_the_perfect_film": 1}}, "rough_addition_to_the_shifts_beside_the_defect_if_it_were_alone,_with_no_background_or_free_carriers,_as_a_point_charge_in_the_film's_calculated_static_permittivity_eV": 0.51, "mean_seconds_for_one_hole_on_16_vCPUs,_with_the_last_two_starting_from_r²SCAN's_orbitals": {"the start in PBEsol": 324, "r²SCAN": 448, "LAK": 523, "HSE06": 3246}, "run_times": ["r²SCAN ground state, with core levels and field gradients, in VASP, 2 runs (167 to 168 atoms): 444 to 764 s each on 16 vCPUs (AMD EPYC, Intel Xeon).", "single points with a core hole in r²SCAN, then LAK, then HSE06, in VASP, 2 runs (167 atoms): 4,446 to 4,639 s each on 16 vCPUs (AMD EPYC, Intel Xeon).", "LAK ground state, with core levels and field gradients, in VASP (167 atoms): 926 s on 16 vCPUs (AMD EPYC).", "HSE06 ground state, with core levels and field gradients, in VASP (167 atoms): 2,719 s on 16 vCPUs (AMD EPYC)."]}